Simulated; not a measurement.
{"formula": "Ti2V4Al3", "space_group": "C2/m", "property": "magnetic ground state among collinear orders", "method": {"name": "r²SCAN", "program": "dft", "known_error": "On metals of V to Ni other than oxides and halides in our tests, it told rightly whether a magnet has a net moment or is an antiferromagnet in 82 of 96, made strong magnets' net moments 14% too large on average, and gave moments to 13 of 22 that have no magnetic order. Its competing phases and elements may have used any of our builds. Put on one zero, their energies agreed within 0.13 meV per atom in nine of ten, but about one magnetic run in fifty ended in another state."}, "notes": ["The moments are spins alone, and a site's is that within a sphere whose radius is about 0.4 of its atom's shortest bond.", "A label such as V1 counts that element's sites, in the structure's order.", "Plain r²SCAN's moments in the antiferromagnetic metals that we tested were about right where the measured ones are large, but 1 to 2 μB too high where those are about 2 μB or less. Plain r²SCAN also gives moments, small or large, to many metals that have no magnetic order.", "r²SCAN's large moments on V made several metals' volumes over 5% too large in our tests."], "caution": "Some of these results are doubtful; see the notes after them.", "structure": {"cell": {"a": 9.295, "b": 4.348, "c": 8.067, "beta": 122.84}, "sites": [["Ti", "4i", 0.3254, 0, 0.7771], ["V", "4i", -0.0002, 0, 0.6622], ["V", "4i", 0.3417, 0, 0.1148], ["Al", "2a", 0, 0, 0], ["Al", "4i", 0.3428, 0, 0.4501]], "relaxed_in": "r²SCAN", "starting_structure": "a calculated one from the Alexandria database"}, "values": {"magnetic_order": "antiferromagnetic", "kind_of_order_is_decided_in_this_method": true, "net_moment_μB_per_formula_unit": 0.0, "site_moments_μB": {"Ti": [0.34, -0.34], "V1": [1.59, -1.59], "V2": [1.7, -1.7]}, "list_of_orders": [{"order": "the ground state's order (spins opposed in all of the V1–V1 pairs at 2.62 Å, all of the V1–V2 pairs at 2.69 Å, all of the V2–V2 pairs at 2.76 Å and none at 4.24 Å)", "energy_meV_per_magnetic_atom": -117}, {"order": "spins opposed in all of the V1–V1 pairs at 2.62 Å, all of the V1–V2 pairs at 2.69 Å, all of the V2–V2 pairs at 2.76 Å and all at 4.24 Å", "energy_meV_per_magnetic_atom": -74}, {"order": "spins opposed in none of the V1–V1 pairs at 2.62 Å, all of the V1–V2 pairs at 2.69 Å, all of the V2–V2 pairs at 2.76 Å and none at 4.24 Å", "energy_meV_per_magnetic_atom": -65}, {"order": "parallel spins (0.6 to 0.9 μB on V)", "energy_meV_per_magnetic_atom": 0}]}, "ground_state": {"method": "r²SCAN", "program": "dft", "energy_above_hull_meV_per_atom": 90}, "notes_on_the_results": {"notes": ["By their coarse meshes of k-points, the list's energies can be several meV off.", "The crystal's relaxation moved far from the starting structure.", "Spins are opposed in all of the V1–V1 pairs at 2.62 Å and in all of the V1–V2 pairs at 2.69 Å.", "This is the lowest state found from 26 collinear starts. The list's distances and energies, per V, are from rougher runs with fewer k-points, on one structure close to the final one. With the two compared states relaxed and with the full k-points, this state lies 101 meV per V below parallel spins. The list leaves out further states, from −61 up.", "This order's structure is far from that of the state with which it's compared, and no relaxation from it ended with parallel spins, so their difference needn't be a coupling of the spins."]}}